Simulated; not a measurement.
{"subject": "Segregation of Mo in place of Ru to the coincidence interface of RuAl(110) with O-terminated α-quartz SiO2(0001)", "series": ["Guests in place of Ru at the coincidence interface of RuAl(110) with O-terminated α-quartz SiO2(0001), in which the guest changes", "Mo in place of Ru at the interfaces of RuAl (CsCl type), in which the other material or the faces that meet changes"], "method": "Plane-wave PAW r²SCAN, at a cutoff of 540 eV, with no spin–orbit coupling, zero-point energy or entropy. The periodic cell has 234 sites and one guest for every 1.26 nm² of the interface, 8.4 Å from its images. Its size is fixed, and its second interface, whose atoms are held, is 13.8 Å away across the RuAl. The learned potential PET-MAD proposed forms at the interface from 70 starts. r²SCAN relaxed 8 of those forms, mostly the likeliest to be lowest. The perfect crystal, in a cell of 128 sites, was searched likewise. Throughout, the perfect crystal included, the guest replaces one Ru atom. It may prefer another sort of site, which isn't compared here. A guest beside a vacancy wasn't tried, and a large one may lie lower there. Nor was it tried on the sites of the SiO2 or inside that, where it may lie lower. Relaxations ran to 0.015 eV/Å, looser than the program's default, on 3 k-points with a Gaussian smearing of 0.25 eV. Each energy is a single point on 19 k-points, at a smearing of 0.15 eV, with a search for lower electronic states, extrapolated to no smearing. In those the program solves a few k-points and interpolates to the rest, which isn't its default, and the search's trials take a coarser mesh. The other cells' meshes are about as dense. The other methods are such single points on r²SCAN's lowest structures, scaled to their own volume of RuAl: PBEsol (510 eV, lengths × 0.9975) and RPBE (510 eV, lengths × 1.0131). Neighbours are an element's atoms up to 1.25 times as far as its nearest. A segregation energy is a form's energy less that of the guest's lowest form in the perfect crystal, so a negative one means that the interface binds it. Whether the guest would dissolve or precipitate isn't tested.", "known_errors": "In our tests on 6 cases at interfaces, twice the area moved the lowest segregation energy by 0.04 eV on average (8% of the mean size, and at most 0.11 eV), and the change in the work of separation by 0.07 eV on average (8% of the mean size, and at most 0.18 eV). Harder searches on other potentials found a form over 0.05 eV lower, in the bulk or at the interface, in none of 20 random cases, and on the faces in 4 of 20. None of those tests had a compound wire or SiO2. ", "lab_check": "Too few measurements could be compared to pass or fail our segregation energies at interfaces. Against the only one, a loosely measured enthalpy at Al's interface with Al₂O₃, r²SCAN bound the guest too weakly, by 57% of the measured size.", "clean_interface": {"method": "r²SCAN", "surface_cells_of_wire_and_partner": [10, 6], "angle_between_their_shortest_lattice_vectors_deg": 0.0, "wire_strain_percent": 0, "partner_principal_strains_percent": [1.1, -1.0], "wire_thickness_A": 13.8, "partner_thickness_A": 10.7, "wire_atoms_in_a_full_layer": 20, "wire_atoms_added_at_the_interface": 12, "wires_outer_layers": [{"atoms": 12, "spacing_from_the_partners_first_layer_A": 1.12}], "pairs_across_the_interface": {"Al-O": {"shortest_A": 1.73, "within_2.24_A": {"pairs_per_nm2": 15.1, "mean_A": 1.89}}, "Al-Si": {"shortest_A": 2.64, "within_2.78_A": {"pairs_per_nm2": 0.8, "mean_A": 2.64}}, "Ru-O": {"shortest_A": 2.17, "within_2.54_A": {"pairs_per_nm2": 1.6, "mean_A": 2.18}}, "Ru-Si": {"shortest_A": 3.04, "within_3.08_A": {"pairs_per_nm2": 0.8, "mean_A": 3.04}}}, "work_of_separation_J_m2": 6.27, "parted_face": "The faces keep the interface's own arrangement or number of atoms, so they aren't both perfect.", "work_of_adhesion_against_a_perfect_face_J_m2": 5.44, "work_of_parting_one_layer_within_the_wire_J_m2": 3.55, "bonds_that_the_partners_bare_face_formed_A": {"O-O": [1.61, 1.61, 1.61, 1.61, 1.61, 1.62]}, "partner": "Every layer of it has distorted, by 0.17 to 1.03 Å.", "doubts": ["Some of these results are doubtful; see the notes after them."], "found_by": "learned potentials' searches over translations and the number of the wire's formula units, with the lowest forms relaxed in r²SCAN. The orientation and termination were chosen, and the interface was kept sharp.", "antisites": "The clean interface already has Ru on sites of the crystal's Al (2.4 to 2.6 Å from the plane). Sites here are named by their atoms in the clean cell. So a guest or vacancy in such an atom's place is really on the other sublattice, and its binding includes that antisite's removal, while the other element in its place restores the crystal's order.", "notes_on_the_results": {"doubts": ["It has an electronic state 0.10 eV a cell below the one in which it was relaxed."]}}, "doubts": ["Some of these results are doubtful; see the notes after them."], "in_the_perfect_crystal": [{"form": "in place of Ru", "r²SCAN": {"site_without_the_guest": {"neighbours": "8 Al at a mean 2.58 Å and 6 Ru at a mean 2.98 Å", "Voronoi_volume_A3": 13.3}, "guest_to_neighbours_A": {"Ru": [2.61, 2.7, 2.86, 2.92, 3.03, 3.08], "Al": [2.65, 2.66, 2.72, 2.73, 2.74, 2.75, 2.79, 2.8]}, "guest_Voronoi_volume_A3": 14.2, "largest_move_of_the_host_A": 0.23, "guest_Bader_charge_e": -0.12, "guest_Hirshfeld_moment_muB": 0.0}, "PBEsol": {"guest_Hirshfeld_moment_muB": 0.0}, "RPBE": {"guest_Hirshfeld_moment_muB": 0.0}}], "at_the_interface": [{"form": "in place of Ru, 2.5 Å from the plane", "such_places_per_nm2": 0.79, "r²SCAN": {"site_without_the_guest": {"neighbours": "8 Ru at a mean 2.59 Å and 5 Al at a mean 3.13 Å", "Voronoi_volume_A3": 14.5}, "guest_to_neighbours_A": {"Ru": [2.4, 2.47, 2.53, 2.53, 2.64, 2.65, 2.72, 2.93], "Al": [2.94, 3.03, 3.03, 3.19, 3.35]}, "guest_Voronoi_volume_A3": 14.6, "largest_move_of_the_host_A": 0.26, "guest_Bader_charge_e": 0.86, "guest_Hirshfeld_moment_muB": 0.03, "segregation_energy_eV": -2.23}, "PBEsol": {"guest_Hirshfeld_moment_muB": 0.0}, "RPBE": {"guest_Hirshfeld_moment_muB": 0.0}}, {"form": "in place of Ru, 2.4 Å from the plane", "such_places_per_nm2": 0.79, "r²SCAN": {"site_without_the_guest": {"neighbours": "8 Ru at a mean 2.61 Å and 4 Al at a mean 3.00 Å", "Voronoi_volume_A3": 14.6}, "guest_to_neighbours_A": {"Ru": [2.46, 2.49, 2.5, 2.54, 2.65, 2.68, 2.76, 2.86], "Al": [2.86, 3.01, 3.04, 3.08, 3.38]}, "guest_Voronoi_volume_A3": 14.7, "largest_move_of_the_host_A": 0.17, "guest_Bader_charge_e": 0.84, "guest_Hirshfeld_moment_muB": 0.0, "segregation_energy_eV": -2.01}}, {"form": "in place of Ru, 2.6 Å from the plane", "such_places_per_nm2": 0.79, "r²SCAN": {"site_without_the_guest": {"neighbours": "7 Ru at a mean 2.59 Å, 5 Al at a mean 2.97 Å and 2 O at a mean 3.45 Å", "Voronoi_volume_A3": 14.8}, "guest_to_neighbours_A": {"Ru": [2.44, 2.5, 2.52, 2.56, 2.6, 2.76, 2.84], "Al": [2.92, 2.97, 3.0, 3.07, 3.08], "O": [3.22, 3.9]}, "guest_Voronoi_volume_A3": 15.1, "largest_move_of_the_host_A": 0.3, "guest_Bader_charge_e": 0.78, "guest_Hirshfeld_moment_muB": 0.0, "segregation_energy_eV": -1.99}}, {"form": "in place of Ru, 2.6 Å from the plane", "such_places_per_nm2": 0.79, "r²SCAN": {"site_without_the_guest": {"neighbours": "7 Ru at a mean 2.60 Å, 5 Al at a mean 2.93 Å and 2 O at a mean 3.56 Å", "Voronoi_volume_A3": 14.3}, "guest_to_neighbours_A": {"Ru": [2.43, 2.5, 2.53, 2.58, 2.62, 2.65, 2.89], "Al": [2.85, 2.92, 2.94, 2.95, 3.08]}, "guest_Voronoi_volume_A3": 14.6, "largest_move_of_the_host_A": 0.21, "guest_Bader_charge_e": 0.67, "guest_Hirshfeld_moment_muB": 0.0, "segregation_energy_eV": -1.85}}, {"form": "in place of Ru, 2.4 Å from the plane", "such_places_per_nm2": 0.79, "r²SCAN": {"site_without_the_guest": {"neighbours": "7 Ru at a mean 2.76 Å and 5 Al at a mean 2.72 Å", "Voronoi_volume_A3": 14.3}, "guest_to_neighbours_A": {"Ru": [2.36, 2.47, 2.56, 2.83], "Al": [2.69, 2.74, 2.81, 2.83, 2.87]}, "guest_Voronoi_volume_A3": 14.6, "largest_move_of_the_host_A": 0.1, "guest_Bader_charge_e": 0.32, "guest_Hirshfeld_moment_muB": 0.03, "segregation_energy_eV": -1.31}}, {"form": "in place of Ru, 2.6 Å from the plane", "such_places_per_nm2": 0.79, "r²SCAN": {"site_without_the_guest": {"neighbours": "7 Ru at a mean 2.74 Å and 5 Al at a mean 2.61 Å", "Voronoi_volume_A3": 13.3}, "guest_to_neighbours_A": {"Ru": [2.35, 2.5, 2.53, 2.67, 2.73], "Al": [2.67, 2.69, 2.74, 2.76, 2.77]}, "guest_Voronoi_volume_A3": 13.7, "largest_move_of_the_host_A": 0.7, "guest_Bader_charge_e": 0.42, "guest_Hirshfeld_moment_muB": 0.01, "segregation_energy_eV": -1.06}}, {"form": "in place of Ru, 0.8 Å from the plane (the roomiest site)", "such_places_per_nm2": 0.79, "r²SCAN": {"site_without_the_guest": {"neighbours": "1 O at a mean 2.17 Å, 3 Ru at a mean 2.59 Å and 5 Al at a mean 2.79 Å", "Voronoi_volume_A3": 15.2}, "guest_to_neighbours_A": {"O": [2.13], "Ru": [2.32, 2.4], "Al": [2.59, 2.66, 2.83, 3.12, 3.22]}, "guest_Voronoi_volume_A3": 15.6, "largest_move_of_the_host_A": 0.16, "guest_Bader_charge_e": -0.09, "guest_Hirshfeld_moment_muB": 0.06, "segregation_energy_eV": -0.91}}, {"form": "in place of Ru, 2.6 Å from the plane (the tightest site)", "such_places_per_nm2": 0.79, "r²SCAN": {"site_without_the_guest": {"neighbours": "5 Al at a mean 2.58 Å and 8 Ru at a mean 2.82 Å", "Voronoi_volume_A3": 13.3}, "guest_to_neighbours_A": {"Ru": [2.43, 2.63, 2.64, 2.74, 2.82, 2.9, 2.99], "Al": [2.57, 2.61, 2.71, 2.76, 2.79]}, "guest_Voronoi_volume_A3": 13.8, "largest_move_of_the_host_A": 0.14, "guest_Bader_charge_e": -0.25, "guest_Hirshfeld_moment_muB": 0.25, "segregation_energy_eV": -0.24}}], "lowest_form": {"segregation_energy_eV": {"r²SCAN": -2.23, "PBEsol": -2.14, "RPBE": -2.02}, "agreement": "The methods agree on the sign. In r²SCAN, PBEsol and RPBE the interface binds the guest. They span 0.21 eV, or 9% of the largest."}, "cohesion": {"method": "The cell is parted between its two materials by 13 Å of vacuum, with a dipole correction, and relaxed. The change in the work of separation is the guest's energy on the faces less that in its lowest form at the interface (Rice and Wang's measure), so a positive one strengthens it and a negative one embrittles it. This is ideal brittle parting, with no plasticity, and it matters only as far as the guest gathers there. r²SCAN relaxed 3 of the potential's forms on the faces. The two materials stay joined at the cell's second interface.", "lab_check": "This sort missed its lab check, of the sign of a guest's effect on adhesion. With the guest in the lowest form that counted on either face, r²SCAN (in some cases r²SCAN+rVV10) had the right sign in 12 of 13 cases where it lowers a measured adhesion, and in 6 of 11 where it raises one (3 of 11 before we found values on oxides' faces unsound, and stopped counting them). With the guest kept on the wire's face those were 9 of 13 and 9 of 11. Most of the measurements are loose, and a bare face can be far more reactive than a real one.", "doubts": ["The bare oxygen-rich face is far more reactive than a real one, and the lowest way of pairing its oxygens wasn't searched for.", "Some of these results are doubtful; see the notes after them."], "with_the_guest_on_the_face_of_the_wire": {"form": "in place of Ru, 1.9 Å beneath the outermost plane of the face of RuAl", "r²SCAN": {"site_without_the_guest": {"neighbours": "8 Ru at a mean 2.61 Å and 5 Al at a mean 3.08 Å", "Voronoi_volume_A3": 14.6}, "guest_to_neighbours_A": {"Ru": [2.46, 2.51, 2.51, 2.58, 2.62, 2.62, 2.7, 2.88], "Al": [2.92, 2.92, 3.14, 3.14, 3.2]}, "guest_Voronoi_volume_A3": 14.8, "largest_move_of_the_host_A": 0.16, "guest_Bader_charge_e": 0.86, "guest_Hirshfeld_moment_muB": 0.0, "change_in_work_function_eV": 0.0, "segregation_energy_eV": -2.0}, "PBEsol": {"guest_Hirshfeld_moment_muB": 0.0}, "RPBE": {"guest_Hirshfeld_moment_muB": 0.0}, "change_in_work_of_separation_eV_per_guest": {"r²SCAN": 0.23, "PBEsol": 0.24, "RPBE": 0.21}, "at_this_coverage": {"r²SCAN": {"J_m2": 0.03, "percent_of_the_clean_work": 0.5}}, "agreement": "The methods agree on the sign. In r²SCAN, PBEsol and RPBE it raises the work of this parting, which may not be the easiest. They span 0.03 eV, or 12% of the largest."}, "with_the_guest_on_the_face_of_the_other_material": "No value is given. That parting may be the easier one.", "notes_on_the_results": {"doubts": ["In r²SCAN and RPBE, on the faces, the cell without the guest is magnetic, which may be an artefact.", "The clean RuAl parts more easily within itself, so this isn't where the joint would break, and its own atoms may also gain by staying on the other face.", "So its faces are metastable, and the value of a guest that disturbs them is unsure by up to about 1.3 eV."]}}, "structure": {"about": "The lowest form at the interface, relaxed in r²SCAN, in Å, from the guest outwards. The interface is normal to z.", "cell": [[0.0, 8.436, 0.0], [-14.914, 0.0, 0.0], [-0.48, -0.466, 24.499]], "atoms": "Mo 0.00 0.00 0.00; Ru 1.61 -0.16 1.76; Ru -1.33 2.07 0.19; Ru -1.35 -2.14 -0.02; Ru -1.35 -0.01 -2.14; Ru 1.65 2.05 -0.11; Ru 1.62 0.00 -2.10; Ru 1.77 -2.06 -0.09; Ru -2.93 -0.03 -0.06; Al 0.13 -2.18 1.97; Al 0.19 -2.11 -2.16; Al 0.15 2.10 -2.18; Al 0.42 2.21 2.27; Al 3.35 0.03 -0.06; O 0.48 0.78 3.39; O -1.03 -1.41 3.27; Al -2.62 -1.75 2.24; Al -3.13 1.47 2.06; Al -2.76 2.16 -2.15; Al -2.80 -2.13 -2.18; Ru 0.52 -4.20 0.12; Al 3.13 2.25 1.82; Si -0.31 -0.33 4.26; Al 0.21 0.01 -4.29; Al 3.20 2.10 -2.19; Al 3.21 -2.07 -2.23; Al 3.34 -2.12 2.04; Ru -1.27 4.02 1.78; O 2.00 2.79 3.18; O -3.52 -0.04 3.10; Ru -4.26 -2.11 0.10; Ru -4.29 0.03 -2.17; Ru -1.20 4.21 -2.04; Ru -4.35 2.13 -0.06; Ru -1.29 -2.09 -4.25; Ru -1.30 2.10 -4.26; Ru 1.73 4.21 -2.13; Ru 1.68 -2.12 -4.25; Ru 1.68 2.13 -4.26; Al -2.91 4.21 -0.11; Al -2.80 0.00 -4.31; Ru 4.66 0.03 -2.21; Ru 4.72 -2.10 -0.11; Ru 4.71 2.17 0.01; Ru 3.10 -4.18 -0.01; O -2.61 -3.41 3.15; O -1.43 0.46 5.12; Al 3.15 0.01 -4.31; O 0.72 -1.09 5.26; O 3.32 -3.49 3.11; O 4.63 -1.35 3.16; Al -5.79 -0.02 -0.03; O -3.99 2.75 3.23; Al 0.17 4.22 -4.29; O -2.00 3.04 4.98; O 1.28 -3.63 4.83; Al 6.22 0.14 -0.29; O 4.12 0.94 4.59; Si 2.52 4.03 4.11; Si -4.78 -0.39 4.13; Si -1.42 1.86 5.94; Ru -4.29 -2.08 -4.26; Ru -4.27 2.12 -4.27; Ru -4.27 4.24 -2.18; Al 6.05 -1.33 1.89; Si -3.15 3.86 4.14; Al -5.79 -2.10 -2.15; Ru -1.27 0.00 -6.40; Al -5.49 2.95 2.00; Si 1.26 -2.45 5.95; Al -5.80 2.17 -2.24; Al -2.75 4.23 -4.25; Ru 1.66 0.02 -6.40; Ru 4.65 4.22 -2.12; Si 5.21 -0.15 4.10; Ru 4.66 2.12 -4.29; Ru 4.67 -2.09 -4.32; Al 0.21 -2.11 -6.39; Al -5.96 -2.41 2.03; Al 0.17 2.13 -6.41; O 0.09 2.16 6.44; Al 3.21 4.23 -4.28; O -5.77 -1.41 3.43; Al 6.27 1.95 2.01; Al 6.17 -2.06 -2.24; O -4.10 -1.06 5.43; Al 6.18 2.13 -2.18; O 6.28 0.34 2.95; Al -5.84 -4.10 -0.26; O 3.48 3.40 5.27; Al -5.79 0.03 -4.36; O -2.16 -2.41 6.50; Si 3.85 1.95 5.86; Al -2.76 2.12 -6.39; Al -2.80 -2.09 -6.39; O -5.64 0.91 4.64; O 2.62 1.41 6.76; O 2.77 -2.23 6.51; Al 3.14 -2.08 -6.40; Ru -7.13 2.17 0.06; Al 3.20 2.10 -6.42; Al 6.18 -4.21 -0.02; Al 6.17 0.02 -4.29; Ru -7.19 0.03 -2.22; Si -3.73 -2.46 6.12; O -4.05 -3.76 5.20; Ru -7.36 -2.03 0.05; Ru -4.27 0.01 -6.41; O 0.31 -2.89 7.17; Ru -1.30 4.23 -6.37; O -2.33 1.62 7.24; Si 1.22 1.70 7.53; Ru 1.71 4.21 -6.37; O 6.38 3.04 3.37; Ru 4.67 0.00 -6.40; O -6.25 -4.07 2.95; O 5.94 -0.75 5.40; Si -1.17 -2.64 7.76; O 0.80 0.33 8.30; Al -5.79 4.23 -4.27; O -4.79 2.27 6.70; Al 0.19 0.00 -8.56; Al 6.14 4.24 -4.33; Si -6.09 1.89 5.85; Ru -7.26 -2.09 -4.31; Ru -7.28 2.13 -4.32; O 5.20 2.07 6.71; Ru -4.28 4.23 -6.34; O 6.75 -3.10 4.61; Ru -7.34 4.25 -2.21; Al -5.78 -2.09 -6.40; Al -5.77 2.11 -6.41; Al -2.72 0.01 -8.45; Ru -1.29 -2.12 -8.53; Si -3.80 1.78 7.87; O -1.17 -1.35 8.74; Ru 1.67 2.11 -8.53; Si 3.88 -2.65 7.62; Ru 1.69 -2.09 -8.57; Ru 4.64 4.24 -6.42; Al 3.15 0.02 -8.46; Si 6.45 -2.20 5.92; Ru -1.31 2.20 -8.66; Al 6.12 2.13 -6.41; O -6.71 3.25 5.27; O 5.31 -2.84 6.88; O -4.59 -2.63 7.47; Al 6.18 -2.11 -6.44; O 1.37 2.89 8.61; Si -7.46 3.99 4.04; Al 0.29 4.26 -8.40; Si -0.17 -0.29 9.44; O -4.34 0.38 8.47; O -1.67 -3.94 8.57; O 3.94 -1.48 8.73; Ru -7.30 0.02 -6.41; Ru -4.23 2.09 -8.51; Ru -4.33 -2.04 -8.57; Al -2.89 4.28 -8.39; O 3.47 -4.02 8.38; Ru 4.63 -2.09 -8.53; O -7.08 -2.01 6.73; O -7.19 1.23 6.85; Ru 4.69 2.10 -8.61; Al 3.16 4.23 -8.55; Si 6.37 1.52 7.68; O -1.03 0.91 10.08; O -3.74 2.88 9.04; O 5.94 0.13 8.37; Al -5.84 0.06 -8.44; Si -6.12 -2.51 7.92; Si 2.36 3.86 9.44; Al 6.17 0.00 -8.52; Ru -7.27 4.22 -6.40; Si 4.90 -0.42 9.48; O 0.63 -1.02 10.64; Ru -1.44 0.02 -10.63; Al 0.32 1.84 -10.57; Al 0.16 -1.93 -10.58; O 1.59 -3.33 10.11; Si -2.71 3.94 9.68; Ru 1.93 -0.04 -10.65; O 4.04 0.78 10.10; Si -5.21 -0.27 9.67; Al -5.72 4.21 -8.42; Al -2.72 -2.23 -10.53; O -6.17 -1.44 9.13; Ru -1.31 4.09 -10.33; Al 3.11 2.40 -10.50; Al 6.09 4.25 -8.47; Ru -4.32 -0.10 -10.41; Al 3.18 -2.36 -10.57; O 6.59 2.60 8.87; O -3.59 -3.29 10.29; O -6.59 -3.96 8.41; Al -2.98 2.10 -10.81; Ru -7.22 -2.14 -8.60; O 3.01 3.04 10.66; Ru 4.58 0.10 -10.54; O -1.90 3.25 10.87; Si -1.31 1.83 11.37; Ru 1.37 4.23 -10.71; O -4.19 -0.81 10.80; Ru 7.59 2.15 -8.53; Si 1.20 -2.37 11.35; Al -5.74 2.08 -10.40; Si 3.73 1.77 11.34; O -6.15 0.84 10.35; Ru -4.30 4.24 -10.50; O 5.72 -1.08 10.69; Si -3.69 -2.19 11.44; Al 6.08 -1.94 -10.45; O -1.91 -1.58 -12.13; O -1.93 1.56 -12.17; O 0.63 -2.68 -12.17; O 6.40 -3.50 10.12; Ru 4.86 4.21 -10.70; O 0.47 2.58 -12.21; Al -5.86 -2.17 -10.87; O 3.31 1.46 -12.02; O 2.88 -1.48 -12.14; Al 6.24 2.02 -10.83; Si -7.52 3.82 9.54; O -4.27 -2.20 -11.87; Ru -7.19 -0.01 -10.60; O -4.51 2.48 -12.00; O -6.60 3.34 10.79; Si 6.25 -2.45 11.35; Si -6.27 1.95 11.50; Ru -7.24 4.20 -10.41; O 4.99 2.32 12.19; O 5.66 -2.58 -12.08; O -6.95 2.02 -11.89; O -7.33 -2.09 12.20"}, "notes_on_the_results": {"doubts": ["In r²SCAN, at the interface, the final single point has forces of up to 0.25 eV/Å, so the form may lie somewhat lower.", "In r²SCAN and RPBE, at the interface, the cell without the guest is magnetic, which may be an artefact."]}, "run_times": ["relaxations with the learned potential PET-MAD, which propose the guest's sites, 3 runs (128 to 234 atoms): 52 to 862 s each on 16 vCPUs (AMD EPYC, Intel Xeon).", "r²SCAN relaxation, 3 runs (128 atoms): 159 to 839 s each on 8 vCPUs (AMD EPYC, Intel Xeon).", "r²SCAN single point, with a search for lower electronic states, in the DFT code, 12 runs (128 to 234 atoms): 33 to 248 s each on one H100.", "r²SCAN single point, with a search for lower electronic states, in the DFT code (128 atoms): 367 s on 16 vCPUs (Intel Xeon).", "PBEsol stresses of the perfect crystal, for its lattice, in the DFT code (2 atoms): 5 s on 16 vCPUs (AMD EPYC).", "PBEsol single point, with a search for lower electronic states, in the DFT code (128 atoms): 147 s on 16 vCPUs (AMD EPYC).", "PBEsol single point, with a search for lower electronic states, in the DFT code (128 atoms): 25 s on one H200.", "RPBE stresses of the perfect crystal, for its lattice, in the DFT code (2 atoms): 5 s on 16 vCPUs (AMD EPYC).", "RPBE single point, with a search for lower electronic states, in the DFT code (128 atoms): 309 s on 16 vCPUs (Intel Xeon).", "RPBE single point, with a search for lower electronic states, in the DFT code (128 atoms): 24 s on one H200.", "r²SCAN relaxation, 10 runs (234 atoms): 197 to 1,406 s each on 16 vCPUs (AMD EPYC, Intel Xeon).", "r²SCAN single point, with a search for lower electronic states, in the DFT code (234 atoms): 1,563 s on 32 vCPUs (AMD EPYC).", "r²SCAN relaxation, 7 runs (234 atoms): 18 to 99 s each on one H100.", "PBEsol single point, with a search for lower electronic states, in the DFT code, 3 runs (234 atoms): 42 to 65 s each on one H100.", "PBEsol single point, with a search for lower electronic states, in the DFT code (234 atoms): 530 s on 32 vCPUs (Intel Xeon).", "RPBE single point, with a search for lower electronic states, in the DFT code, 3 runs (234 atoms): 54 to 84 s each on one H100.", "RPBE single point, with a search for lower electronic states, in the DFT code (234 atoms): 902 s on 32 vCPUs (AMD EPYC).", "r²SCAN relaxation, in which at least one calculation stopped for want of memory: 857 s on 16 vCPUs (AMD EPYC).", "r²SCAN relaxation (234 atoms): 1,301 s on 32 vCPUs (Intel Xeon)."]}